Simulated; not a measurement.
{"formula": "Na4Be2SnSi6O18·2H2O", "space_group": "C2/c", "property": "band gap", "method": {"name": "HSE06, without phonons or spin–orbit coupling, but for the values that name the coupling", "program": "dft"}, "notes": ["The change that spin–orbit coupling makes to the gap is from HSE06 made self-consistent with it."], "structure": {"cell": {"a": 20.633, "b": 7.417, "c": 12.001, "beta": 117.33}, "sites": [["Na", "8f", 0.0535, 0.2328, 0.2002], ["Na", "8f", 0.243, 0.0592, 0.268], ["Be", "4e", 0, 0.5787, 0.25], ["Be", "4e", 0, 0.8936, 0.25], ["Sn", "4c", 0.25, 0.25, 0], ["H", "8f", 0.1847, 0.1389, 0.4168], ["H", "8f", 0.1881, 0.3447, 0.4015], ["Si", "8f", 0.1021, 0.0574, 0.9994], ["Si", "8f", 0.1041, 0.4645, 0.9939], ["Si", "8f", 0.1173, 0.24, 0.6968], ["O", "8f", 0.0398, 0.454, 0.3693], ["O", "8f", 0.0435, 0.0194, 0.3675], ["O", "8f", 0.0552, 0.2633, 0.7408], ["O", "8f", 0.0837, 0.2637, 0.0271], ["O", "8f", 0.1008, 0.0548, 0.6157], ["O", "8f", 0.1196, 0.4149, 0.6177], ["O", "8f", 0.1816, 0.231, 0.3559], ["O", "8f", 0.1819, 0.4553, 0.9909], ["O", "8f", 0.1858, 0.0528, 0.0203], ["O", "8f", 0.2, 0.2193, 0.8083]], "relaxed_in": "r²SCAN", "starting_structure": "a calculated one from the Materials Project"}, "values": {"band_gap_eV": 6.15, "gap_type": "direct", "valence_top_at": "Γ", "conduction_bottom_at": "Γ", "least_direct_gap_eV": 6.15, "band_gap_with_spin_orbit_eV": 6.15, "least_direct_gap_with_spin_orbit_eV": 6.15}, "ground_state": {"method": "r²SCAN", "program": "dft", "energy_above_hull_meV_per_atom": 0, "band_gap_eV": 5.0, "band_gap_with_spin_orbit_eV": 5.0, "magnetic_order": "none"}, "notes_on_the_results": {"on_the_method": {"known_error": "In our tests on 19 crystals other than halides to which it gave over 6 eV, HSE06 missed the measured gap, mostly an edge of absorption, by 0.65 eV on average, and was usually too narrow."}}, "run_times": {"this_property": ["HSE06 single point with band energies (74 atoms, 9 k-points, bands at 5 k-points): 78 s on 32 vCPUs (Intel Xeon).", "HSE06 single point (74 atoms, 9 k-points): 36 s on 32 vCPUs (Intel Xeon).", "HSE06+SOC single point (74 atoms, 9 k-points): 5.9 min on 32 vCPUs (Intel Xeon).", "Together these used 4.2 vCPU-hours."]}}